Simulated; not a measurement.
{"formula": "Ba3Sr2Bi3", "space_group": "P6_3/mcm", "property": "electric field gradients and quadrupole couplings", "method": {"name": "r²SCAN+rVV10", "program": "dft", "known_error": "In our tests on 74 crystals, none a known magnet or with a U, 83 quadrupole couplings lay typically 10% from the measured ones, but small ones can be far off, and in four salts with nearly degenerate d orbitals Fe's Mössbauer splittings were mostly 1.6 to 3 times too large."}, "notes": ["The gradients are for atoms at rest. Vzz is the tensor's principal value of largest size. A coupling is the size of eQVzz/h, for the isotope's tabulated quadrupole moment Q (Stone, IAEA, INDC(NDS)-0833, 2021, and for Bi arXiv:2503.19488). The gradients are calculated with harder PAW data than usual, which can change the gradients at elements other than Bi by about a tenth.", "Spin–orbit coupling is left out, which can move the gradients at and beside Bi. In our tests it moved some heavy elements' by next to nothing, and Bi's in Bi₂Se₃ by over half.", "The gradients are those of the magnetic state, whose order, uneven filling of the orbitals or slight distortion can give a site a gradient or an asymmetry that the structure's symmetry forbids. Where it makes a site's atoms differ, the largest is given. An NQR line leaves out the hyperfine field of that order, which would split it.", "The remaining notes are on the crystal's structure and ground state.", "Without spin–orbit coupling, the gap in r²SCAN+rVV10 of a compound of Pb, Bi or Po can be far wider than the real one, as it is in PbTe and Bi₂Te₃.", "r²SCAN+rVV10 can choose the wrong magnetic order, or give one to a crystal that really has none."], "caution": "The crystal's structure or ground state is in some doubt; see the notes after the results.", "values": {"sites": {"Ba": {"Vzz_1e21_V_per_m2": -7.14, "asymmetry": 0.35, "isotope": "137Ba", "quadrupole_coupling_size_MHz": 40.8, "highest_NQR_line_MHz": 20.8}, "Sr": {"Vzz_1e21_V_per_m2": 0.95, "asymmetry": 0.0, "isotope": "87Sr", "quadrupole_coupling_size_MHz": 7.03, "highest_NQR_line_MHz": 1.17}, "Bi": {"Vzz_1e21_V_per_m2": -21.9, "asymmetry": 0.25, "Vzz_axis": "at right angles to c (towards a neighbouring Ba)", "isotope": "209Bi", "quadrupole_coupling_size_MHz": 223, "highest_NQR_line_MHz": 37.0}}}, "structure": {"cell": {"a": 10.012, "c": 7.621}, "sites": [["Ba", "6g", 0.2534, 0, 0.25], ["Sr", "4d", "1/3", "2/3", 0], ["Bi", "6g", 0.6061, 0, 0.25]], "relaxed_in": "r²SCAN+rVV10", "starting_structure": "a calculated one from the Alexandria database"}, "ground_state": {"method": "r²SCAN+rVV10", "program": "dft", "energy_above_hull_meV_per_atom": 8, "magnetic_order": "ferromagnetic", "kind_of_order_is_decided_in_this_method": false}, "notes_on_the_results": {"notes": ["By Löwdin's projections, Bi's p orbital along the axis of Vzz holds 1.32 electrons, and the two across it 1.30 each on average. These counts move charge from anions to cations, so they compare only between sites with like neighbours, and to about 0.03 electron. In our tests an imbalance of under 0.2 electron followed the gradient poorly.", "The remaining notes are on the crystal's structure and ground state.", "The magnetic order is undecided, since a rougher run with opposed spins, which are slight within the atomic spheres, ended near or below parallel spins and wasn't followed up. DFT often gives a metal weak moments that the real one lacks, so this one's may not be real."]}, "run_times": {"this_property": ["r²SCAN+rVV10 single point with electric field gradients, 2 runs (16 atoms, spin-polarised, 800 eV cutoff): 1.7 min (175 k-points) and 3.3 min (441 k-points) on 16 vCPUs (AMD EPYC).", "r²SCAN+rVV10 single point (16 atoms, 175 k-points, spin-polarised): 54 s on 16 vCPUs (AMD EPYC).", "Together these used 95 vCPU-minutes."]}}